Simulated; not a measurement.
{"formula": "Au8In3Sn", "space_group": "Cm", "property": "Bader charges", "method": {"name": "r²SCAN, with Bader's analysis of the density", "program": "our DFT code", "known_error": "In our tests on over 100 crystals, our DFT code's and VASP's mean charges of an element differed by 0.01 e in the median, and by about 0.3 e at most, in perchlorates, where our DFT code's match a calculation with all the electrons."}, "notes": ["Sites are numbered by element in the order of the structure's list, and are given only where an element's atoms differ by 0.05 e or more.", "A Bader charge is not an oxidation state: in a salt it's usually smaller, and in an alloy it also counts how the atoms share the space.", "Our own script averages the atoms' charges, and gives any maximum of the density on a bond between two like atoms of a non-metal or metalloid to those atoms.", "Electrons between the atoms, as in an electride, count as an atom's unless the density has a maximum there.", "The values leave out spin–orbit coupling."], "values": {"mean_charges_e": {"Au": -0.42, "In": 0.83, "Sn": 0.87}, "charges_of_unlike_sites_e": {"Au1": -0.52, "Au2": -0.49, "Au3": -0.27, "Au4": -0.49, "Au5": -0.31, "Au6": -0.48}, "mean_basin_volumes_Å3": {"Au": 22.5, "In": 19.6, "Sn": 20.5}}, "structure": {"cell": {"a": 10.829, "b": 8.833, "c": 6.886, "beta": 128.11}, "sites": [["Au", "2a", 0, 0, 0], ["Au", "2a", 0.1921, 0, 0.8452], ["Au", "2a", 0.4688, 0, 0.8737], ["Au", "2a", 0.6891, 0, 0.4064], ["Au", "4b", 0.2001, 0.2629, 0.1302], ["Au", "4b", 0.4697, 0.2582, 0.6175], ["In", "2a", 0.9293, 0, 0.3098], ["In", "4b", 0.2775, 0.2722, 0.7612], ["Sn", "2a", 0.4182, 0, 0.3563]], "relaxed_in": "r²SCAN", "starting_structure": "a calculated one from the Alexandria database"}, "ground_state": {"method": "r²SCAN", "program": "our DFT code", "energy_above_hull_meV_per_atom": 42, "magnetic_order": "none"}, "run_times": {"this_property": ["Our DFT code, r²SCAN single point with Bader charges (12 atoms, 7×7×7 k-mesh): 42 s on 16 vCPUs (Intel Xeon)."]}}